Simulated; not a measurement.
{"formula": "La2Ni5Al5", "space_group": "Pm", "property": "electric field gradients and quadrupole couplings", "method": {"name": "r²SCAN", "program": "our DFT code", "known_error": "In our tests on 74 crystals, 83 quadrupole couplings of various elements lay typically 10% from the measured ones, and within 25% four times in five, though small ones can be far off."}, "notes": ["The gradients are for atoms at rest. Vzz is the tensor's principal value of largest size. A coupling is the size of eQVzz/h, for the isotope's tabulated quadrupole moment Q (Stone, IAEA, INDC(NDS)-0833, 2021). A site's number counts its element's sites in the structure's order."], "caution": "Some of these results are doubtful; see the notes after them.", "values": {"sites": {"La1": {"Vzz_1e21_V_per_m2": 2.51, "asymmetry": 0.45, "isotope": "139La", "quadrupole_coupling_size_MHz": 12.5, "highest_NQR_line_MHz": 2.62}, "La2": {"Vzz_1e21_V_per_m2": -4.33, "asymmetry": 0.59, "isotope": "139La", "quadrupole_coupling_size_MHz": 21.6, "highest_NQR_line_MHz": 4.45}, "La3": {"Vzz_1e21_V_per_m2": 3.15, "asymmetry": 0.13, "isotope": "139La", "quadrupole_coupling_size_MHz": 15.7, "highest_NQR_line_MHz": 3.35}, "La4": {"Vzz_1e21_V_per_m2": 4.22, "asymmetry": 0.99, "isotope": "139La", "quadrupole_coupling_size_MHz": 21.0, "highest_NQR_line_MHz": 4.02}, "La5": {"Vzz_1e21_V_per_m2": 3.99, "asymmetry": 0.93, "isotope": "139La", "quadrupole_coupling_size_MHz": 19.9, "highest_NQR_line_MHz": 3.87}, "La6": {"Vzz_1e21_V_per_m2": -2.04, "asymmetry": 0.56, "isotope": "139La", "quadrupole_coupling_size_MHz": 10.2, "highest_NQR_line_MHz": 2.1}, "Ni1": {"Vzz_1e21_V_per_m2": 1.98, "asymmetry": 0.13, "isotope": "61Ni", "quadrupole_coupling_size_MHz": 7.77, "highest_NQR_line_MHz": 3.89}, "Ni2": {"Vzz_1e21_V_per_m2": 2.47, "asymmetry": 0.26, "isotope": "61Ni", "quadrupole_coupling_size_MHz": 9.66, "highest_NQR_line_MHz": 4.89}, "Ni3": {"Vzz_1e21_V_per_m2": 2.06, "asymmetry": 0.07, "isotope": "61Ni", "quadrupole_coupling_size_MHz": 8.05, "highest_NQR_line_MHz": 4.03}, "Ni4": {"Vzz_1e21_V_per_m2": 6.06, "asymmetry": 0.74, "isotope": "61Ni", "quadrupole_coupling_size_MHz": 23.7, "highest_NQR_line_MHz": 12.9}, "Ni5": {"Vzz_1e21_V_per_m2": 5.93, "asymmetry": 0.73, "isotope": "61Ni", "quadrupole_coupling_size_MHz": 23.2, "highest_NQR_line_MHz": 12.6}, "Ni6": {"Vzz_1e21_V_per_m2": 2.55, "asymmetry": 0.76, "isotope": "61Ni", "quadrupole_coupling_size_MHz": 9.98, "highest_NQR_line_MHz": 5.45}, "Ni7": {"Vzz_1e21_V_per_m2": 5.23, "asymmetry": 0.68, "isotope": "61Ni", "quadrupole_coupling_size_MHz": 20.5, "highest_NQR_line_MHz": 11.0}, "Ni8": {"Vzz_1e21_V_per_m2": 3.6, "asymmetry": 0.74, "isotope": "61Ni", "quadrupole_coupling_size_MHz": 14.1, "highest_NQR_line_MHz": 7.68}, "Ni9": {"Vzz_1e21_V_per_m2": 3.27, "asymmetry": 0.74, "isotope": "61Ni", "quadrupole_coupling_size_MHz": 12.8, "highest_NQR_line_MHz": 6.98}, "Ni10": {"Vzz_1e21_V_per_m2": 5.59, "asymmetry": 0.63, "isotope": "61Ni", "quadrupole_coupling_size_MHz": 21.9, "highest_NQR_line_MHz": 11.7}, "Ni11": {"Vzz_1e21_V_per_m2": 4.93, "asymmetry": 0.74, "isotope": "61Ni", "quadrupole_coupling_size_MHz": 19.3, "highest_NQR_line_MHz": 10.5}, "Ni12": {"Vzz_1e21_V_per_m2": -2.75, "asymmetry": 0.99, "isotope": "61Ni", "quadrupole_coupling_size_MHz": 10.8, "highest_NQR_line_MHz": 6.21}, "Ni13": {"Vzz_1e21_V_per_m2": -2.43, "asymmetry": 0.9, "isotope": "61Ni", "quadrupole_coupling_size_MHz": 9.54, "highest_NQR_line_MHz": 5.37}, "Ni14": {"Vzz_1e21_V_per_m2": 5.72, "asymmetry": 0.65, "isotope": "61Ni", "quadrupole_coupling_size_MHz": 22.4, "highest_NQR_line_MHz": 12.0}, "Ni15": {"Vzz_1e21_V_per_m2": 2.47, "asymmetry": 0.81, "isotope": "61Ni", "quadrupole_coupling_size_MHz": 9.68, "highest_NQR_line_MHz": 5.34}, "Al1": {"Vzz_1e21_V_per_m2": 2.13, "asymmetry": 0.47, "Vzz_axis": "at 84° to its shortest bond (to Ni)", "isotope": "27Al", "quadrupole_coupling_size_MHz": 7.55, "highest_NQR_line_MHz": 2.18}, "Al2": {"Vzz_1e21_V_per_m2": 3.14, "asymmetry": 0.21, "Vzz_axis": "along a", "isotope": "27Al", "quadrupole_coupling_size_MHz": 11.1, "highest_NQR_line_MHz": 3.31}, "Al3": {"Vzz_1e21_V_per_m2": 2.92, "asymmetry": 0.28, "Vzz_axis": "at 89° to its shortest bond (to Ni)", "isotope": "27Al", "quadrupole_coupling_size_MHz": 10.3, "highest_NQR_line_MHz": 3.06}, "Al4": {"Vzz_1e21_V_per_m2": 2.97, "asymmetry": 0.22, "Vzz_axis": "at 87° to its shortest bond (to Ni)", "isotope": "27Al", "quadrupole_coupling_size_MHz": 10.5, "highest_NQR_line_MHz": 3.13}, "Al5": {"Vzz_1e21_V_per_m2": 1.98, "asymmetry": 0.57, "Vzz_axis": "at 83° to its shortest bond (to Ni)", "isotope": "27Al", "quadrupole_coupling_size_MHz": 7.03, "highest_NQR_line_MHz": 2.0}, "Al6": {"Vzz_1e21_V_per_m2": 2.18, "asymmetry": 0.54, "Vzz_axis": "at 85° to its shortest bond (to Ni)", "isotope": "27Al", "quadrupole_coupling_size_MHz": 7.71, "highest_NQR_line_MHz": 2.2}, "Al7": {"Vzz_1e21_V_per_m2": 2.58, "asymmetry": 0.58, "Vzz_axis": "along a", "isotope": "27Al", "quadrupole_coupling_size_MHz": 9.14, "highest_NQR_line_MHz": 2.59}, "Al8": {"Vzz_1e21_V_per_m2": 3.06, "asymmetry": 0.21, "Vzz_axis": "at 88° to its shortest bond (to Ni)", "isotope": "27Al", "quadrupole_coupling_size_MHz": 10.8, "highest_NQR_line_MHz": 3.22}, "Al9": {"Vzz_1e21_V_per_m2": 3.28, "asymmetry": 0.03, "Vzz_axis": "at 87° to its shortest bond (to Ni)", "isotope": "27Al", "quadrupole_coupling_size_MHz": 11.6, "highest_NQR_line_MHz": 3.49}, "Al10": {"Vzz_1e21_V_per_m2": 1.55, "asymmetry": 0.42, "Vzz_axis": "along b", "isotope": "27Al", "quadrupole_coupling_size_MHz": 5.49, "highest_NQR_line_MHz": 1.6}, "Al11": {"Vzz_1e21_V_per_m2": 1.66, "asymmetry": 0.55, "Vzz_axis": "along b", "isotope": "27Al", "quadrupole_coupling_size_MHz": 5.9, "highest_NQR_line_MHz": 1.68}, "Al12": {"Vzz_1e21_V_per_m2": 1.8, "asymmetry": 0.2, "Vzz_axis": "along b", "isotope": "27Al", "quadrupole_coupling_size_MHz": 6.38, "highest_NQR_line_MHz": 1.9}, "Al13": {"Vzz_1e21_V_per_m2": 1.72, "asymmetry": 0.47, "Vzz_axis": "along b", "isotope": "27Al", "quadrupole_coupling_size_MHz": 6.11, "highest_NQR_line_MHz": 1.76}, "Al14": {"Vzz_1e21_V_per_m2": 1.88, "asymmetry": 0.21, "Vzz_axis": "along b", "isotope": "27Al", "quadrupole_coupling_size_MHz": 6.66, "highest_NQR_line_MHz": 1.98}, "Al15": {"Vzz_1e21_V_per_m2": 1.84, "asymmetry": 0.1, "Vzz_axis": "along b", "isotope": "27Al", "quadrupole_coupling_size_MHz": 6.54, "highest_NQR_line_MHz": 1.96}}}, "structure": {"cell": {"a": 9.047, "b": 4.122, "c": 15.655, "beta": 89.95}, "sites": [["La", "1a", 0, 0, 0], ["La", "1a", -0.0012, 0, 0.3332], ["La", "1a", 0.4959, 0, 0.8323], ["La", "1a", 0.4988, 0, 0.5051], ["La", "1b", 0.4827, 0.5, 0.1675], ["La", "1b", 0.9916, 0.5, 0.6742], ["Ni", "1a", 0.1436, 0, 0.8172], ["Ni", "1a", 0.1996, 0, 0.1676], ["Ni", "1a", 0.6993, 0, 0.67], ["Ni", "1b", 0.2231, 0.5, 0.0735], ["Ni", "1b", 0.2246, 0.5, 0.2607], ["Ni", "1b", 0.2678, 0.5, 0.5818], ["Ni", "1b", 0.2708, 0.5, 0.7569], ["Ni", "1b", 0.4909, 0.5, 0.9869], ["Ni", "1b", 0.4949, 0.5, 0.3487], ["Ni", "1b", 0.7259, 0.5, 0.7614], ["Ni", "1b", 0.7276, 0.5, 0.5777], ["Ni", "1b", 0.7667, 0.5, 0.0794], ["Ni", "1b", 0.7668, 0.5, 0.2567], ["Ni", "1b", 0.992, 0.5, 0.8493], ["Ni", "1b", 0.9949, 0.5, 0.4905], ["Al", "1a", 0.1446, 0, 0.521], ["Al", "1a", 0.284, 0, 0.6743], ["Al", "1a", 0.3423, 0, 0.0236], ["Al", "1a", 0.3434, 0, 0.3122], ["Al", "1a", 0.6438, 0, 0.0188], ["Al", "1a", 0.6441, 0, 0.3172], ["Al", "1a", 0.793, 0, 0.1676], ["Al", "1a", 0.8452, 0, 0.5276], ["Al", "1a", 0.8518, 0, 0.8124], ["Al", "1b", 0.005, 0.5, 0.1675], ["Al", "1b", 0.2422, 0.5, 0.9116], ["Al", "1b", 0.2473, 0.5, 0.421], ["Al", "1b", 0.5061, 0.5, 0.6682], ["Al", "1b", 0.7445, 0.5, 0.9202], ["Al", "1b", 0.7482, 0.5, 0.4174]], "relaxed_in": "r²SCAN", "starting_structure": "a guess, made by putting other elements into another crystal's structure, and relaxing or resizing it with learned potentials"}, "ground_state": {"method": "r²SCAN", "program": "our DFT code", "energy_above_hull_meV_per_atom": 46, "magnetic_order": "none"}, "notes_on_the_results": {"notes": ["By Löwdin's projections, Al2's p orbital along the axis of Vzz holds 0.70 electrons, and the two across it 0.85 each on average; Al8's p orbital along the axis of Vzz holds 0.69 electrons, and the two across it 0.85 each on average; Al9's p orbital along the axis of Vzz holds 0.68 electrons, and the two across it 0.87 each on average. These counts move charge from anions to cations, so they compare only between sites with like neighbours, and to about 0.03 electron. In our tests an imbalance of under 0.2 electron followed the gradient poorly.", "The gradient at Ni1, Ni2, Ni3, Ni4, Ni5, Ni6, Ni7, Ni8, Ni9, Ni10, Ni11, Ni12, Ni13, Ni14 and Ni15 is less sure than the known error says. In our repeats of gradients over 0.3 × 10²¹ V/m² that passed our other checks, our DFT code's and VASP's sizes differed by over a quarter at 17 of 48 sites of Ni and 12 of 44 of Ir, against 4% of all others.", "At La1, La2, La3, La4, La5, La6, Ni1, Ni2, Ni3, Ni4, Ni5, Ni6, Ni7, Ni8, Ni9, Ni10, Ni11, Ni12, Ni13, Ni14 and Ni15, a coarser mesh of k-points may change the gradient by up to a quarter, or by 0.04 × 10²¹ V/m² where it is small.", "Where the asymmetry is near 1, Vzz's sign and axis say little."]}, "run_times": {"this_property": ["Our DFT code, r²SCAN single point with electric field gradients, 2 runs (36 atoms): 3.2 min (96 k-points) and 4.2 min (168 k-points) on 16 vCPUs (Intel Xeon).", "Our DFT code, r²SCAN single point (36 atoms, 144 k-points): 5.7 min on 16 vCPUs (Intel Xeon).", "Together these used 3.5 vCPU-hours."]}}